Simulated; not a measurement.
{"formula": "Sm2NiMnO6", "space_group": "P2_1/c", "property": "dielectric response", "method": {"name": "r²SCAN+U (U = 2.4 eV on Ni and 1.7 eV on Mn) finite displacements for the vibrations and the Born charges, by forces and Berry phases, and HSE06 perturbation theory for the electronic permittivity, at 0 K, in its magnetic order", "program": "our DFT code", "known_error": "In our tests of this method on magnetic insulators in which HSE06 gave a value, most of them with a U, the electronic permittivity was typically 5% from the measured one (12 crystals, whose mean errors reached 10%), and the static one typically 7% (15, many measured at room temperature, whose mean errors reached 21%), but no tested crystal had 4f in the core."}, "notes": ["The indices and the reflectance, at normal incidence, hold well below the gap and above the vibrations, and the polarisability is by Clausius and Mossotti's relation. A single permittivity is a mean over directions, and the single index and the reflectance follow from the mean electronic permittivity. The principal indices are listed lowest first, and the birefringence is their spread.", "Tensors have x along a and y in the plane of a and b, and a Born tensor is that of the atom at its site's listed position, with a row for each direction of the field. An element's sites are numbered in the structure's order.", "The listed frequencies are harmonic, at Γ and transverse, with each degenerate set given once. Stability away from Γ wasn't calculated.", "The remaining notes are on the crystal's structure and ground state.", "Sm is calculated as trivalent, with its 4f electrons held in the core, so their moment and levels are left out. Its PAW file is pslibrary's, regenerated with an added f projector that was set by agreement with VASP.", "Sm's empty 4f level may really lie below the conduction band, and narrow the gap.", "In our tests on oxides, the gap in r²SCAN with a U missed measured ones by 0.5 eV on average, and was about as often too wide as too narrow.", "r²SCAN+U can choose the wrong magnetic order, or give one to a crystal that really has none."], "caution": "Some of these results are doubtful; see the notes after them.", "values": {"static_permittivity": 17.0, "electronic_permittivity": 5.48, "ionic_permittivity": 11.5, "refractive_index": 2.34, "principal_refractive_indices": [2.318, 2.347, 2.355], "birefringence": 0.037, "reflectance_below_the_gap": 0.161, "electronic_polarisability_Å3_per_formula_unit": 16.0, "static_permittivity_tensor": [[18.0, 0, 0], [0, 16.4, 0], [0, 0, 16.5]], "electronic_permittivity_tensor": [[5.49, 0, 0.05], [0, 5.55, 0], [0.05, 0, 5.39]], "born_charges_e": [{"site": "Sm", "mean": 4.05, "tensor": [[4.2, 0.28, 0.21], [0.22, 4.07, 0.09], [-0.13, 0.31, 3.87]]}, {"site": "Ni", "mean": 2.38, "tensor": [[2.31, 0.14, -0.14], [-0.06, 2.46, 0.04], [0.12, 0.05, 2.36]]}, {"site": "Mn", "mean": 4.0, "tensor": [[3.95, 0.34, 0.4], [-0.05, 4.01, -0.14], [-0.21, -0.11, 4.05]]}, {"site": "O1", "mean": -2.4, "tensor": [[-2.84, 0.47, -0.18], [0.65, -2.39, 0.2], [-0.13, -0.01, -1.98]]}, {"site": "O2", "mean": -2.42, "tensor": [[-2.26, -0.7, -0.45], [-0.51, -3.07, -0.5], [-0.26, -0.3, -1.93]]}, {"site": "O3", "mean": -2.41, "tensor": [[-2.23, 0.26, 0.29], [0.29, -1.85, 0.16], [0.56, 0.24, -3.16]]}], "infrared_active_frequencies_cm-1": [93, 124, 133, 178, 180, 180, 188, 194, 219, 272, 275, 275, 284, 292, 293, 324, 350, 356, 373, 402, 407, 421, 437, 452, 470, 490, 506, 531, 541, 552, 564, 570, 588], "permittivity_that_each_adds": [0.01, 0.1, 0.02, 1.6, 0.01, 1.0, 0.68, 0.71, 0.11, 0.36, 0.01, 1.13, 0.04, 0.9, 0.81, 0.02, 0.0, 0.01, 0.05, 0.12, 0.14, 0.6, 0.82, 0.87, 0.2, 0.03, 0.07, 0.0, 0.37, 0.04, 0.27, 0.42, 0.0], "other_optical_frequencies_cm-1": [105, 107, 143, 145, 161, 168, 236, 251, 276, 295, 339, 340, 387, 410, 463, 475, 475, 498, 509, 516, 530, 608, 633, 647], "highest_polar_longitudinal_frequency_cm-1": 689}, "measured": ["Measured on Sm2MnNiO6 (P21/c): highest zone-centre phonon 641 cm⁻¹ (nanostructure, Raman)."], "structure": {"cell": {"a": 5.33, "b": 5.533, "c": 9.277, "beta": 124.92}, "sites": [["Sm", "4e", 0.2351, 0.0594, 0.7494], ["Ni", "2a", 0, 0, 0], ["Mn", "2d", 0.5, 0, 0.5], ["O", "4e", 0.1666, 0.1953, 0.4547], ["O", "4e", 0.259, 0.7141, 0.4519], ["O", "4e", 0.3474, 0.0236, 0.2584]], "relaxed_in": "r²SCAN+U (U = 2.4 eV on Ni and 1.7 eV on Mn)", "starting_structure": "a calculated one from the Materials Project"}, "ground_state": {"method": "r²SCAN+U", "program": "our DFT code", "energy_above_hull_meV_per_atom": 0, "magnetic_order_without_4f_moments": "ferromagnetic"}, "notes_on_the_results": {"notes": ["Perturbation theory here doesn't take r²SCAN with spin, so the electronic permittivity is HSE06's, on the same structure. The field's k-mesh was a little too coarse. So HSE06's response is corrected by half of the change that PBEsol+U shows from that mesh to a converged one, since HSE06's electronic permittivity changed by about that share in our tests. Uncorrected, the mean electronic permittivity is 5.42.", "Of the 11.5 that the ions add to the mean permittivity, 1.60 comes from the vibration at 178 cm⁻¹ (kinetic energy 37% Sm, 28% Ni, 22% O and 14% Mn), 1.13 from that at 275 cm⁻¹ (55% Ni, 33% O and 11% Mn) and 1.00 from that at 180 cm⁻¹ (39% Ni, 30% Sm, 16% O and 15% Mn). The polar vibrations' mean frequency, weighted by what each adds and taken over inverse squares, is 247 cm⁻¹.", "The lowest optical vibration's kinetic energy is 88% Sm, and the highest one's 100% O.", "The structure's symmetry forbids piezoelectricity.", "For comparison, the crystal was relaxed again and calculated wholly in PBEsol, with a U of 3.9 eV on Mn and 6.2 eV on Ni. Its volume there is 0.7% smaller. Its gap on the k-mesh is then 1.85 eV. That gives a mean electronic permittivity of 6.50 and a static one of 17.8, with the lowest vibration at 92 cm⁻¹. That relaxation, and any run in PBEsol with phonons or Berry phases, count in this record's times, but not in its values."]}, "run_times": {"this_property": ["Our DFT code, r²SCAN+U finite-difference Γ-point phonons with their ground state (20 atoms, 72 k-points, spin-polarised): 15 min on 16 vCPUs (AMD EPYC).", "Our DFT code, r²SCAN+U single point with Berry-phase polarisation, 31 runs (20 atoms, 144 k-points, spin-polarised): 21 to 50 s each on 16 vCPUs (AMD EPYC), summing to 19 min.", "Our DFT code, HSE06 single point (20 atoms, 24 k-points, spin-polarised): 3.2 min on 16 vCPUs (AMD EPYC).", "Our DFT code, HSE06 DFPT permittivity and Born charges with their ground state (20 atoms, 24 k-points, spin-polarised): 23 min on 32 vCPUs (AMD EPYC).", "Our DFT code, PBEsol+U single point (20 atoms, 36 k-points, spin-polarised): 27 s on 4 vCPUs (AMD EPYC).", "Our DFT code, PBEsol+U single point, 2 runs (20 atoms, 200 k-points, spin-polarised): 21 to 27 s each on 16 vCPUs (AMD EPYC).", "Our DFT code, PBEsol+U single point with band energies, 6 runs (20 atoms, 200 k-points, spin-polarised): from 27 s (bands at 31 k-points) to 38 s (bands at 98 k-points) on 16 vCPUs (AMD EPYC), summing to 3.2 min.", "Our DFT code, PBEsol+U DFPT permittivity and Born charges with their ground state, 2 runs (20 atoms, spin-polarised): 1.7 min (24 k-points) and 6.1 min (72 k-points, 384-point k-mesh for the field's response in a reduced basis) on 16 vCPUs (AMD EPYC).", "Our DFT code, PBEsol+U relaxation (20 atoms, 36 k-points, spin-polarised, 6 steps): 44 s on 16 vCPUs (AMD EPYC).", "Our DFT code, PBEsol+U DFPT Γ-point phonons, permittivity and Born charges with their ground state (20 atoms, 72 k-points, 384-point k-mesh for the field's response in a reduced basis, spin-polarised): 25 min on 16 vCPUs (AMD EPYC).", "Together these used 32 vCPU-hours."]}}